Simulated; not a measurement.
{"material": "amorphous Fe₇₂B₁₆Zr₁₂", "nominal_atomic_percent": {"B": 16.0, "Fe": 72.0, "Zr": 12.0}, "how_its_cells_were_made": "The learned potential PET-OMat-S 1.0 cooled 4 melts of about 100 atoms (starting temperature 3100 to 3500 K) at 85 to 97 K/ps, with its pressure corrected to DFT's, to 45% of their starting temperature, and then to 300 K in a few ps. VASP, in r²SCAN at one k-point, with collinear spin from a ferromagnetic start, then relaxed each glass's atoms and volume at 0 K. So fast a quench leaves more disorder than a real glass has, and the composition may really crystallise or unmix.", "cell": "Number 1 of 4. One cell's values scatter about the glass's.", "atoms_in_the_cell": {"B": 16, "Fe": 72, "Zr": 12}, "structure": {"method": "A learned potential's quench, relaxed in r²SCAN by VASP.", "cubic_cell_side_angstrom": 10.652, "positions_angstrom": {"B": [[4.57, 4.97, 6.4], [1.33, 10.05, 3.78], [5.26, 8.92, 2.84], [9.29, 4.94, 10.05], [9.5, 4.23, 4.25], [6.97, 8.29, 7.65], [2.54, 6.69, 9.49], [2.83, 3.06, 3.55], [7.76, 10.2, 9.65], [3.45, 6.32, 6.39], [2.16, 8.67, 4.49], [4.02, 3.15, 0.61], [0.43, 5.26, 6.12], [4.01, 6.13, 1.57], [0.5, 7.01, 1.07], [8.74, 7.66, 4.75]], "Fe": [[4.91, 0.38, 5.73], [1.45, 1.42, 3.56], [6.77, 7.72, 3.54], [3.71, 1.56, 2.46], [3.79, 7.44, 3.28], [7.64, 1.63, 9.67], [5.46, 6.35, 5.14], [6.31, 8.92, 5.66], [8.22, 2.9, 5.27], [9.05, 4.81, 6.41], [5.87, 0.06, 3.54], [10.16, 10.29, 2.79], [10.61, 8.73, 4.75], [3.86, 4.16, 2.33], [7.86, 5.59, 4.26], [8.82, 8.42, 8.78], [7.47, 6.26, 1.57], [1.19, 8.1, 2.77], [5.42, 7.62, 1.27], [7.76, 3.84, 0.29], [6.34, 8.61, 9.7], [10.02, 2.46, 3.39], [5.66, 5.53, 2.99], [3.5, 4.99, 4.51], [3.51, 10.04, 3.5], [3.57, 9.22, 9.88], [9.76, 6.04, 8.42], [5.68, 0.22, 9.84], [4.62, 10.08, 1.26], [1.9, 5.82, 2.29], [0.37, 3.9, 7.91], [3.05, 7.9, 7.86], [3.18, 5.03, 0.04], [2.49, 3.2, 9.05], [7.96, 1.24, 3.32], [4.59, 6.89, 9.92], [3.59, 1.29, 10.58], [10.16, 7.24, 6.55], [10.31, 8.92, 0.79], [2.9, 2.06, 5.29], [4.3, 3.03, 6.89], [1.81, 6.75, 5.17], [1.45, 6.22, 7.75], [7.02, 10.39, 7.76], [10.2, 3.14, 9.95], [5.31, 6.89, 7.41], [6.54, 2.08, 7.19], [8.76, 9.29, 6.43], [3.7, 5.25, 8.32], [5.58, 4.9, 0.66], [10.26, 0.52, 5.09], [9.29, 6.94, 0.08], [1.42, 1.76, 7.1], [2.35, 10.48, 5.59], [2.57, 7.56, 0.77], [6.6, 4.54, 6.72], [8.26, 3.76, 8.45], [8.29, 9.59, 4.03], [2.28, 4.32, 6.45], [3.88, 8.34, 5.6], [1.12, 1.24, 9.48], [7.67, 6.87, 6.35], [1.18, 4.22, 3.96], [7.73, 3.67, 2.79], [4.99, 9.2, 7.75], [7.43, 0.62, 5.53], [10.28, 6.17, 4.37], [0.75, 7.84, 9.56], [9.3, 7.64, 2.67], [9.82, 10.42, 9.67], [0.87, 5.42, 10.22], [0.05, 3.07, 5.65]], "Zr": [[7.54, 9.49, 1.35], [1.62, 3.02, 1.19], [9.9, 4.91, 1.87], [9.33, 1.43, 7.57], [0.77, 9.52, 7.48], [3.64, 0.73, 8.05], [6.07, 1.97, 1.36], [5.42, 3.3, 9.26], [9.39, 1.54, 1.06], [1.8, 10.39, 1.17], [5.59, 2.98, 4.45], [7.16, 6.08, 9.2]]}}, "density": {"method": "The volume that VASP's r²SCAN gave after the learned potential's quench.", "known_error": "Against 31 measured amorphous metals it was 3% high on average, and its root-mean-square error in a change was 9%.", "g_per_cm3": 7.27}}